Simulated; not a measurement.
{"material": "P4mm BaTiO₃(100) on Fm-3m Pd(100)", "what": "A dielectric film's permittivity, and the inverse capacitance of its ideal interface, calculated in r²SCAN+rVV10", "check_against_measurements": "The interface capacitance from this method failed its check against measurements, so it is only an ideal, abrupt interface's and shouldn't be taken for a real device's. On six measured capacitors it did worse than guessing, being about 60 m²/F too low for two of amorphous Al₂O₃, for which sapphire stood in, and from 7 too low to 9 too high for the others. The permittivities were far better than guessing, but also missed the bars that were set beforehand: the static one through a few crystals with soft modes, and the electronic one narrowly.", "cell": {"method": "Both lattices are from r²SCAN+rVV10 in VASP, and the electrode is strained to fit the film. This is the pair's smallest fit, whose faces needn't be those that would grow. The learned potential PET-MAD, with D3's dispersion, relaxed 32 placings and chose the endings and how the two lie. r²SCAN+rVV10 in our DFT code then relaxed the stack to 0.01 eV/Å, within any symmetry that it nearly had, and with the electrode's last 3 Å held where that potential left it. The DFT runs have no spin. It wasn't searched for unstable modes, and nothing tests whether the two would react.", "film": {"bulk_lattice_lengths_A": [3.976, 3.976, 4.038], "atoms": 30, "thickness_between_outer_atoms_A": 21.8, "plane_at_the_interface_before_relaxing": "1 Ti and 2 O"}, "electrode": {"bulk_lattice_lengths_A": [3.897, 3.897, 3.897], "atoms": 10, "thickness_between_outer_atoms_A": 7.4, "plane_at_the_interface_before_relaxing": "2 Pd", "strain_in_the_plane": "+3.6% and +2.0%"}, "shortest_distance_across": "2.12 Å, from the electrode's Pd to the film's O"}, "with_frozen_ions": {"method": "r²SCAN+rVV10, with electrons and then holes drawn in by a charged sheet over the film. The ions are frozen.", "program": "our DFT code", "no_value": "The gate changed the filling of the film's own levels by more than our limit, which is 2% of the added carriers, with both electrons and holes. That says nothing of a real stack's leakage, since this functional's gaps are too narrow and the levels may belong to the film's cut faces."}, "bulk_crystal": {"method": "The dielectric response of the film's bulk crystal in r²SCAN+rVV10, along the film's normal, at 0 K and in a fixed cell", "program": "our DFT code", "known_error": "Against measurements, the electronic value was 5% too high on average (41 crystals). The static one was a median of 5% off (43), but up to 60% too high where a mode is soft, and over three times too high in rutile.", "why_null": "The crystal has an unstable mode at 0 K, and so no static permittivity.", "pressure_at_this_lattice_GPa": 0.0, "static_permittivity": null, "electronic_permittivity": 5.81}, "structure": {"about": "As relaxed above. The first 30 atoms are the film's.", "cell_in_the_plane_A": [[3.976, 0.0], [0.0, 4.038]], "symbols": "Ba O Ti O O Ba O Ti O O Ba O Ti O O Ba O Ti O O Ba O Ti O O Ba O Ti O O Pd Pd Pd Pd Pd Pd Pd Pd Pd Pd", "positions_A": "0.00 0.04 37.25; 1.98 2.00 37.31; 1.98 2.09 35.42; 1.98 4.01 35.40; 3.97 2.02 35.39; 0.00 0.04 33.35; 1.98 2.00 33.36; 1.98 2.12 31.40; 1.98 3.97 31.39; 0.00 2.00 31.39; 0.00 0.04 29.40; 1.98 2.00 29.39; 1.98 2.12 27.42; 1.98 3.97 27.41; 0.00 2.00 27.41; 0.00 0.04 25.43; 1.98 1.99 25.42; 1.98 2.12 23.45; 1.98 3.97 23.44; 0.00 1.99 23.44; 0.00 0.04 21.45; 1.98 1.99 21.45; 1.98 2.12 19.48; 1.98 3.96 19.47; 0.00 1.99 19.47; 3.97 0.02 17.46; 1.98 2.00 17.48; 1.98 2.08 15.54; 1.98 3.97 15.55; 0.00 1.98 15.55; 3.97 2.11 6.00; 3.97 0.09 7.84; 3.97 2.11 9.67; 3.97 0.10 11.52; 3.97 2.15 13.43; 1.98 0.09 6.00; 1.98 2.11 7.84; 1.98 0.09 9.68; 1.98 2.12 11.51; 1.98 0.15 13.43"}, "run_times": ["structure search with the learned potential PET-MAD and D3 (40 atoms): 113 s on 16 vCPUs (AMD EPYC).", "r²SCAN+rVV10 relaxation of the stack in our DFT code (40 atoms): 311 s on 16 vCPUs (AMD EPYC).", "r²SCAN+rVV10 gating of the stack with frozen ions in our DFT code, 2 runs (40 atoms): 163 to 198 s each on 16 vCPUs (AMD EPYC).", "r²SCAN+rVV10 dielectric response of the bulk crystal in our DFT code (5 atoms): 34 s on 16 vCPUs (AMD EPYC)."]}